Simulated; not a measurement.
{"material": "amorphous SiO₂/largely crystalline HfO₂ with an oxide layer of 75% Nb and 25% Mg", "family": "dipole layers between amorphous silica and largely crystalline hafnia", "design": {"dopant": "Mg", "codopant": "Nb", "share": 75}, "added_cations_1e14_per_cm2": {"Mg": 1.81, "Nb": 5.44}, "method": "Learned potentials made this structure. NEP89 quenched the two films, and PET-MAD relaxed them, and then, with every mass set to 25 u, melted the middle of the stack at 5000 K, held it at 3200 K for 4.5 ps, cooled it to 1400 K in 9 ps and then to 100 K, and relaxed it. r²SCAN at 500 eV (PAW, Γ point, dipole correction) then relaxed it for up to 12 steps, towards 0.12 eV/Å. Atoms tagged 0 stayed where the potentials put them, and those tagged 2 moved as one body. The undoped stacks' and crystalline oxides' values were calculated beforehand in the DFT code, with the same PAW files. A threshold shift is the vacuum step of a blank, which is the same stack with a layer of HfO₂, less this stack's.", "check_against_measurements": "This method missed its check: for six elements, differences between mean shifts were 0.32 V off, where 0.25 was allowed and predicting no change gives 0.44. That supports a large change's direction, and not its size. The other quantities are unchecked. No measured shift was compared for Nb.", "limits": "There is no silicon channel, gate metal or fixed charge, and the layer was put at the interface by hand. The potentials have no explicit long-range electrostatics. PET-MAD's energies favour large dipoles more than r²SCAN's do, so it probably exaggerates differences between layers. The slab's free faces can set its gap. The melt's height is fixed by an assumed volume for each oxide, which the added thickness mostly repeats.", "note": "This is one small glass. Its step scatters from glass to glass by 0.6 to 1.2 V, depending on the layer, so only the mean of many is a prediction. A state's shares are as the DFT code divides it among the atoms, and another division would give other shares.", "zero_of_the_shifts": "The blank only adds HfO₂ to HfO₂, which should shift nothing, yet its vacuum step lies 0.26 ± 0.05 V from that of the stack with no layer, for an unknown cause. So the zero of these shifts is unsure by about that much, and those from the blank were mostly more negative than the measured ones. This layer's mean shift is negative from the blank and positive from the stack with no layer, so the calculation doesn't show which way it moves a threshold.", "threshold_shift_of_all_cells_V": {"mean": -0.23, "standard_error": 0.07, "cells": 128, "mean_from_the_stack_with_no_layer": 0.035}, "r2SCAN": {"vacuum_step_hafnia_less_silica_eV": -0.605, "slab_gap_eV": 3.003, "highest_filled_state_shares": {"O": 0.94, "Si": 0.0, "Hf": 0.05, "Nb": 0.0, "Mg": 0.01}, "lowest_empty_state_shares": {"O": 0.33, "Si": 0.02, "Hf": 0.0, "Nb": 0.64, "Mg": 0.01}, "threshold_shift_V": -0.812, "largest_force_left_eV_per_angstrom": 0.092, "dopants": {"Mg": {"effective_coordination_number": 4.73, "oxygen_bond_angstrom": 2.054, "share_of_its_oxygens_on_Si": 0.0, "share_of_its_oxygens_on_Hf": 0.88}, "Nb": {"effective_coordination_number": 4.81, "oxygen_bond_angstrom": 1.925, "share_of_its_oxygens_on_Si": 0.37, "share_of_its_oxygens_on_Hf": 0.63}}, "Si_O_Si_bridges": 41, "oxygens_on_one_Si": 14, "O_O_bonds": 0}, "structure_from_the_learned_potentials": {"cell_angstrom": [10.5, 10.5, 30.0], "elements": "O O O O O O Si O O O O O Si Si O O Si O O Si O O Si Si O O O Si O Si Si O O O O O Si O O O Si O O Si Si Si O Si Si Si Si Si O O Si Si O O O O O Si O O Si O O O O O O O Hf O Hf Hf O Hf Hf Hf O Hf O O O O O O O Hf Hf O Hf Hf O O O O Hf O O O Hf O O O O Hf O O O O O Hf O O O Hf Hf Hf O Hf O O O Hf Hf O O O O O O O O O O Hf Hf O O O Hf O Nb O O O Nb O O Nb O O O Nb Nb O Mg Mg O O O O O O O Nb O", "tags": "1101110100001111010000111111010101100110101000101111100111111001100000012111212122221221212121112122112121121112211121111222212211221222212111221111111111111111111111111", "positions_angstrom": [[9.349, 0.904, 17.004], [10.255, 0.923, 14.429], [5.738, 10.232, 6.605], [2.756, 5.222, 13.652], [0.598, 9.203, 15.704], [4.915, 2.314, 9.926], [6.43, 6.566, 7.834], [1.914, 7.135, 12.349], [1.25, 0.537, 7.719], [0.655, 1.933, 5.598], [3.642, 8.702, 7.044], [6.142, 5.999, 9.355], [6.583, 3.694, 13.048], [5.078, 6.826, 10.35], [10.046, 1.388, 9.42], [5.909, 9.81, 13.157], [0.728, 7.141, 8.235], [2.266, 1.938, 9.711], [9.621, 7.134, 5.688], [8.644, 1.46, 8.573], [10.139, 5.967, 7.992], [3.02, 0.403, 5.926], [4.234, 5.487, 13.034], [9.06, 9.093, 12.402], [7.083, 4.692, 18.877], [6.313, 0.298, 10.734], [10.073, 7.95, 11.925], [1.368, 6.07, 13.454], [0.461, 9.756, 5.493], [2.11, 9.654, 15.283], [0.999, 1.764, 8.755], [4.458, 5.829, 11.469], [2.16, 6.698, 7.582], [0.99, 7.314, 9.812], [6.645, 2.68, 11.829], [4.944, 6.432, 7.119], [1.363, 0.512, 6.102], [7.585, 2.325, 9.46], [8.791, 9.074, 13.978], [7.773, 0.113, 8.347], [3.723, 1.225, 9.834], [8.379, 9.39, 6.176], [7.76, 8.81, 11.538], [7.14, 9.61, 7.233], [4.124, 10.233, 6.983], [3.674, 7.267, 7.754], [0.603, 6.609, 14.747], [10.28, 2.947, 6.583], [1.04, 7.958, 11.268], [5.937, 10.461, 14.626], [2.349, 0.018, 12.184], [6.393, 1.9, 10.461], [7.215, 7.156, 18.829], [0.056, 8.493, 7.639], [9.87, 8.713, 6.186], [6.299, 9.452, 11.622], [1.388, 1.312, 12.372], [1.639, 9.446, 11.203], [4.874, 6.692, 13.951], [7.37, 0.473, 15.257], [2.508, 9.884, 13.694], [9.252, 5.818, 6.636], [8.962, 2.128, 7.121], [5.426, 8.206, 11.12], [10.348, 1.209, 12.845], [9.746, 4.379, 5.992], [3.961, 7.389, 9.35], [6.796, 8.162, 7.897], [7.65, 5.815, 7.041], [4.055, 0.388, 8.476], [0.745, 3.134, 7.898], [3.647, 0.454, 11.299], [5.28, 6.72, 22.977], [8.864, 8.644, 16.633], [3.458, 2.122, 16.637], [10.171, 2.929, 17.032], [5.28, 2.836, 24.45], [3.627, 8.466, 20.426], [3.53, 4.132, 24.08], [1.809, 0.461, 19.312], [1.78, 2.836, 24.453], [7.031, 9.383, 24.078], [0.03, 0.353, 22.692], [7.03, 2.882, 22.496], [3.575, 9.98, 18.95], [5.282, 8.088, 24.448], [5.28, 0.028, 24.502], [8.937, 6.035, 17.109], [3.528, 2.881, 22.495], [3.538, 3.281, 20.341], [3.53, 9.382, 24.078], [5.291, 7.06, 20.796], [7.028, 4.132, 24.08], [10.497, 3.198, 20.393], [1.782, 6.985, 20.783], [1.692, 4.356, 20.335], [3.53, 0.354, 22.688], [4.974, 1.219, 14.788], [8.778, 6.718, 22.978], [0.034, 8.133, 22.492], [5.39, 9.568, 20.64], [8.975, 1.704, 20.846], [0.03, 9.38, 24.079], [7.142, 1.757, 19.153], [3.531, 5.605, 22.691], [0.136, 1.855, 18.851], [1.572, 5.987, 17.208], [1.78, 6.718, 22.976], [0.048, 7.085, 18.81], [1.612, 2.867, 16.587], [4.963, 3.512, 16.236], [8.78, 8.087, 24.449], [8.78, 0.029, 24.507], [6.995, 3.283, 20.428], [8.78, 9.5, 20.572], [1.815, 9.528, 20.738], [0.031, 2.88, 22.498], [8.832, 0.489, 19.174], [7.035, 8.373, 20.413], [5.385, 0.544, 19.173], [9.851, 3.908, 15.191], [5.281, 1.469, 22.977], [3.531, 8.131, 22.493], [1.78, 5.278, 24.503], [5.28, 5.278, 24.505], [10.492, 7.14, 16.624], [1.78, 1.468, 22.98], [8.781, 2.837, 24.453], [5.736, 9.105, 15.644], [3.346, 1.999, 18.683], [8.776, 5.278, 24.506], [7.029, 5.604, 22.69], [1.804, 1.786, 20.847], [7.034, 8.133, 22.492], [1.78, 8.086, 24.447], [7.032, 0.356, 22.69], [1.781, 0.028, 24.505], [0.068, 8.375, 20.379], [0.029, 4.132, 24.082], [2.62, 0.342, 16.213], [8.809, 6.934, 20.764], [5.264, 4.276, 20.608], [8.782, 1.47, 22.981], [0.028, 5.604, 22.692], [8.655, 5.718, 19.038], [2.914, 8.265, 15.725], [7.036, 9.768, 18.665], [9.595, 2.609, 12.522], [2.099, 5.917, 18.991], [9.593, 0.071, 12.005], [0.14, 9.841, 18.895], [9.241, 10.16, 15.567], [5.404, 1.191, 17.237], [7.692, 4.906, 12.845], [7.254, 3.016, 14.343], [9.355, 4.166, 13.49], [4.626, 7.573, 15.578], [3.585, 4.738, 18.8], [7.051, 8.292, 17.275], [5.329, 5.804, 19.112], [0.256, 5.115, 12.707], [7.956, 3.039, 16.893], [5.128, 1.772, 20.784], [10.093, 4.28, 18.547], [3.404, 7.269, 18.829], [5.373, 6.762, 16.966], [8.797, 4.335, 20.636], [6.466, 2.423, 16.091], [5.08, 4.158, 13.32]]}, "structure_after_r2SCAN": {"cell_angstrom": [10.5, 10.5, 30.0], "elements": "O O O O O O Si O O O O O Si Si O O Si O O Si O O Si Si O O O Si O Si Si O O O O O Si O O O Si O O Si Si Si O Si Si Si Si Si O O Si Si O O O O O Si O O Si O O O O O O O Hf O Hf Hf O Hf Hf Hf O Hf O O O O O O O Hf Hf O Hf Hf O O O O Hf O O O Hf O O O O Hf O O O O O Hf O O O Hf Hf Hf O Hf O O O Hf Hf O O O O O O O O O O Hf Hf O O O Hf O Nb O O O Nb O O Nb O O O Nb Nb O Mg Mg O O O O O O O Nb O", "tags": "1101110100001111010000111111010101100110101000101111100111111001100000012111212122221221212121112122112121121112211121111222212211221222212111221111111111111111111111111", "positions_angstrom": [[9.788, 0.86, 16.938], [10.513, 0.875, 14.351], [5.738, 10.232, 6.605], [2.999, 5.136, 13.612], [0.968, 9.21, 15.609], [4.97, 2.315, 9.929], [6.43, 6.566, 7.834], [2.125, 7.045, 12.273], [1.25, 0.537, 7.719], [0.655, 1.933, 5.598], [3.642, 8.702, 7.044], [6.142, 5.999, 9.355], [6.839, 3.684, 12.991], [5.117, 6.859, 10.344], [10.049, 1.378, 9.413], [6.141, 9.892, 13.11], [0.728, 7.141, 8.235], [2.291, 1.928, 9.693], [9.621, 7.134, 5.688], [8.644, 1.46, 8.573], [10.139, 5.967, 7.992], [3.02, 0.403, 5.926], [4.472, 5.473, 13.047], [9.212, 9.045, 12.389], [7.722, 4.618, 18.824], [6.441, 0.27, 10.657], [10.243, 7.893, 11.979], [1.623, 5.984, 13.402], [0.461, 9.756, 5.493], [2.5, 9.667, 15.304], [0.999, 1.764, 8.755], [4.603, 5.837, 11.482], [2.16, 6.698, 7.582], [1.02, 7.325, 9.8], [6.745, 2.567, 11.863], [4.944, 6.432, 7.119], [1.363, 0.512, 6.102], [7.602, 2.361, 9.431], [8.967, 9.038, 13.971], [7.773, 0.113, 8.347], [3.764, 1.24, 9.821], [8.379, 9.39, 6.176], [7.907, 8.769, 11.516], [7.14, 9.61, 7.233], [4.124, 10.233, 6.983], [3.674, 7.267, 7.754], [0.957, 6.568, 14.723], [10.28, 2.947, 6.583], [1.188, 7.901, 11.279], [6.241, 10.499, 14.6], [2.566, -0.038, 12.193], [6.448, 1.88, 10.456], [7.805, 7.061, 18.803], [0.056, 8.493, 7.639], [9.87, 8.713, 6.186], [6.457, 9.451, 11.581], [1.597, 1.249, 12.331], [1.828, 9.372, 11.258], [5.087, 6.697, 13.958], [7.699, 0.507, 15.192], [2.862, 9.911, 13.708], [9.252, 5.818, 6.636], [8.962, 2.128, 7.121], [5.522, 8.242, 11.082], [10.552, 1.154, 12.767], [9.746, 4.379, 5.992], [3.961, 7.389, 9.35], [6.796, 8.162, 7.897], [7.65, 5.815, 7.041], [4.055, 0.388, 8.476], [0.745, 3.134, 7.898], [3.799, 0.43, 11.25], [5.931, 6.702, 22.896], [9.324, 8.585, 16.591], [3.955, 2.118, 16.525], [10.695, 2.881, 16.915], [5.93, 2.818, 24.37], [4.253, 8.472, 20.352], [4.18, 4.114, 24.0], [2.433, 0.442, 19.181], [2.431, 2.819, 24.372], [7.682, 9.366, 23.997], [0.681, 0.336, 22.611], [7.68, 2.865, 22.415], [4.232, 10.004, 18.892], [5.933, 8.071, 24.367], [5.93, 0.011, 24.422], [9.527, 5.991, 17.064], [4.178, 2.864, 22.415], [4.154, 3.263, 20.248], [4.181, 9.365, 23.997], [5.907, 7.033, 20.717], [7.678, 4.115, 23.999], [11.14, 3.137, 20.292], [2.431, 6.97, 20.703], [2.304, 4.341, 20.216], [4.181, 0.337, 22.608], [5.249, 1.236, 14.812], [9.428, 6.701, 22.897], [0.684, 8.115, 22.411], [6.033, 9.542, 20.601], [9.63, 1.666, 20.756], [0.681, 9.362, 23.998], [7.796, 1.696, 19.071], [4.182, 5.587, 22.61], [0.744, 1.79, 18.72], [2.17, 5.989, 17.134], [2.43, 6.701, 22.895], [0.639, 7.004, 18.783], [2.107, 2.882, 16.401], [5.468, 3.533, 16.212], [9.431, 8.07, 24.368], [9.43, 0.012, 24.426], [7.628, 3.227, 20.352], [9.414, 9.457, 20.486], [2.44, 9.519, 20.631], [0.681, 2.862, 22.417], [9.471, 0.433, 19.09], [7.662, 8.334, 20.348], [6.059, 0.484, 19.107], [10.236, 3.799, 15.058], [5.932, 1.452, 22.897], [4.182, 8.114, 22.413], [2.43, 5.26, 24.422], [5.93, 5.261, 24.424], [11.029, 7.13, 16.605], [2.43, 1.451, 22.899], [9.432, 2.82, 24.372], [6.062, 9.121, 15.559], [3.824, 2.057, 18.561], [9.427, 5.261, 24.426], [7.679, 5.587, 22.61], [2.426, 1.764, 20.749], [7.684, 8.116, 22.412], [2.43, 8.069, 24.366], [7.683, 0.339, 22.609], [2.431, 0.01, 24.425], [0.708, 8.352, 20.306], [0.68, 4.115, 24.001], [2.985, 0.319, 16.299], [9.437, 6.898, 20.704], [5.906, 4.229, 20.553], [9.432, 1.452, 22.9], [0.678, 5.587, 22.612], [9.289, 5.662, 19.016], [3.294, 8.284, 15.768], [7.633, 9.683, 18.583], [9.829, 2.557, 12.411], [2.734, 5.922, 18.908], [9.771, 0.006, 11.964], [0.77, 9.768, 18.776], [9.584, 10.105, 15.513], [5.937, 1.2, 17.205], [7.94, 4.856, 12.67], [7.622, 3.054, 14.261], [9.584, 4.094, 13.413], [5.008, 7.568, 15.606], [4.248, 4.776, 18.762], [7.549, 8.136, 17.237], [6.013, 5.747, 19.116], [0.478, 5.081, 12.66], [8.463, 3.063, 16.815], [5.761, 1.75, 20.674], [10.663, 4.195, 18.451], [3.977, 7.333, 18.716], [5.959, 6.784, 16.897], [9.448, 4.3, 20.58], [6.966, 2.438, 16.071], [5.362, 4.177, 13.33]]}, "run_times": ["melt and quench of 2 cells with the learned potential PET-MAD, 64 runs (169 atoms): 3,470 to 7,090 s each on 4 vCPUs (AMD EPYC, Intel Xeon).", "r²SCAN relaxation, 128 runs (169 atoms): 114 to 1,054 s each on 16 vCPUs (AMD EPYC, Intel Xeon).", "HSE06 single point, 4 runs (169 atoms): 475 to 845 s each on 16 vCPUs (AMD EPYC, Intel Xeon)."]}